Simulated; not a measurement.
{"material": "MoAl₅ on InAlAs₂(001)", "family": "metallic compounds on III–V and II–VI semiconductors", "design": {"semiconductor": "InAlAs2", "face": "(001)", "contact": "MoAl5"}, "name": "MoAl₅ on InAlAs₂(001)", "semiconductor": "InAlAs2", "semiconductor_face": "(001)", "contact": "MoAl5", "contact_structure": "relaxed from COD 1522874", "contact_space_group": "P6_322", "spin": "none, so any magnetic order is left out", "terminating_element": null, "segregated_element": null, "method": "Periodic cells of alternating semiconductor and contact, each with two interfaces and its own orientation of the contact, which takes the strain. The learned potential PET-MAD chose each cell's endings and arrangement. Our DFT code then relaxed all but the semiconductor's middle in r²SCAN (PAW, 480 eV). A barrier joins r²SCAN's Fermi level to the bulk's HSE06 band edges through the electrostatic potential in that middle, with spin–orbit coupling in the valence edge. It and the interface energy are means of the cell's two interfaces. The interface energy is against the bulk semiconductor and the strained contact, whose strain energy is the learned potential's, at the chemical potentials given, which are in the middle of any range that is left free, and against the pure element for any added atoms. That with no reservoir has each cell at the potentials that favour it least, of those that the two crystals allow with the difference between the two mixed elements held as given. A relaxation has settled once its forces are under 0.12 eV/Å and the next step promises under 0.03 eV, or once they are under 0.35 eV/Å and two steps have gained under 0.03 eV.", "check_against_measurements": {"summary": "This method failed its comparison with measurements on such contacts. Against 47 published barriers of cleanly laid contacts on III–V crystals, nearly all pure metals and two on an antimony-covered face, it was 0.30 eV off (root mean square), and 0.19 eV too low on average. The difference between two contacts on one crystal was 0.22 eV off, which is worse than the 0.17 eV of predicting none, though the difference between two semiconductors under one metal did beat that. These compounds, the ordered alloys and interface energies are unchecked. So these values are this method's, and aren't known to be a real contact's.", "properties": {}}, "notes": ["with one cell, the barrier is that of the arrangement found, and another search could give a different one", "arsenic's chemical potential is against its layers as r²SCAN relaxed them, which lie much further apart than in grey arsenic", "every interface is clean and at 0 K; the search lets the outer 3 to 4 Å of each crystal mix, which for a reactive metal can take up most or all of the contact, as that may be only 11 Å thick", "the search is short and can miss the lowest arrangement, and the barriers have no image lowering or band bending", "the k-mesh is shifted to leave out the zone's centre, so states at a band's very edge aren't sampled; a negative barrier means that the Fermi level lies in the band, and its size is rough", "VASP supplied the band edges' small steps from the k-mesh to the true extrema, and the spin–orbit shift", "the two mixed elements' chemical potentials differ as the energies of formation of InAs and AlAs do, or as nearly as the contact allows", "InAlAs₂ is an ordered crystal, which stands for the alloy with equal parts"], "caution": "Some of these results are doubtful; see the notes after them.", "electron_barrier_eV": 0.32, "hole_barrier_eV": 1.04, "hse06_band_gap_eV": 1.36, "interface_energy_J_per_m2": 1.07, "interface_energy_with_no_reservoir_J_per_m2": 1.07, "values_are": "means over the cells", "cells_without_a_result": 0, "barrier_standard_error_eV": 0.14, "barrier_standard_error_is": "from the 0.14 eV by which such a contact's cells usually scatter", "chemical_potentials_against_the_elements_eV": {"In": 0.0, "Al": -0.32, "As": -0.82, "Mo": 0.0}, "cells": [{"contact_face": "(0001)", "contact_strains_percent": [2.3, -1.5], "area_angstrom2": 103.6, "formula": "Al109As48In33Mo20", "electron_barrier_eV": 0.32, "hole_barrier_eV": 1.04, "interface_energy_J_per_m2": 1.07, "k_mesh": [4, 2, 1], "largest_force_eV_per_angstrom": 0.095, "relaxation_settled": true, "thickest_mixed_layer_angstrom": 0.0, "contact_atoms": 105, "contact_atoms_over_3.6_angstrom_from_the_semiconductors": 75, "structure_from_the_learned_potential": {"lattice_angstrom": [[-8.311, 0.0, 0.0], [-4.156, -12.467, 0.0], [4.867, 6.177, 41.937]], "species": ["Al", "Al", "Al", "Al", "Al", "Al", "Al", "Al", "Al", "Al", "Al", "Al", "Al", "Al", "Al", "Mo", "Mo", "Mo", "Mo", "Mo", "Al", "Al", "Al", "Al", "Al", "Al", "Al", "Al", "Al", "Al", "In", "In", "In", "In", "In", "In", "In", "As", "As", "As", "As", "As", "As", "Al", "Al", "Al", "Al", "Al", "Al", "As", "As", "As", "As", "As", "As", "In", "In", "In", "In", "In", "In", "As", "As", "As", "As", "As", "As", "Al", "Al", "Al", "Al", "Al", "Al", "As", "As", "As", "As", "As", "As", "In", "In", "In", "In", "In", "In", "As", "As", "As", "As", "As", "As", "Al", "Al", "Al", "Al", "Al", "Al", "As", "As", "As", "As", "As", "As", "In", "In", "In", "In", "In", "In", "As", "As", "As", "As", "As", "As", "Al", "Al", "Al", "Al", "Al", "Al", "As", "As", "As", "As", "As", "As", "In", "In", "In", "In", "In", "In", "In", "In", "Al", "Al", "Al", "Al", "Al", "Al", "Al", "Al", "Al", "Mo", "Mo", "Mo", "Al", "Mo", "Mo", "Al", "Al", "Al", "Al", "Al", "Al", "Al", "Al", "Al", "Al", "Al", "Al", "Al", "Al", "Al", "Al", "Al", "Al", "Al", "Al", "Al", "Al", "Al", "Al", "Al", "Mo", "Mo", "Mo", "Mo", "Mo", "Al", "Al", "Al", "Al", "Al", "Al", "Al", "Al", "Al", "Al", "Al", "Al", "Al", "Al", "Al", "Al", "Al", "Al", "Al", "Al", "Al", "Al", "Al", "Al", "Al", "Mo", "Mo", "Mo", "Mo", "Mo"], "cartesian_positions_angstrom": [[-3.541, -9.892, -15.006], [-3.538, -4.922, -14.981], [-9.041, -9.859, -14.991], [-10.427, -7.462, -14.994], [-9.049, -4.862, -14.963], [-10.408, -12.453, -14.939], [-6.267, -9.91, -14.962], [-4.877, -7.379, -14.97], [-7.703, -7.424, -14.972], [-6.264, -4.948, -14.915], [-7.674, -2.442, -14.856], [-7.693, -12.401, -14.879], [-4.887, -2.407, -14.841], [-2.099, -2.419, -14.837], [-4.863, -12.332, -14.854], [-10.445, -10.748, -12.991], [-2.129, -5.795, -12.986], [-6.297, -8.246, -12.893], [-6.276, -3.371, -12.708], [-2.121, -0.674, -12.691], [-7.731, -5.826, -12.756], [-7.718, -10.676, -12.735], [-4.81, -5.858, -12.684], [-3.51, -3.348, -12.619], [-3.512, -8.26, -12.662], [-4.827, -10.636, -12.661], [-7.658, -0.742, -12.601], [-9.114, -8.269, -12.635], [-9.039, -3.366, -12.532], [-4.885, -0.724, -12.519], [-10.438, -10.577, -10.35], [-2.115, -5.989, -10.346], [-7.009, -8.342, -10.328], [-2.072, -1.99, -10.219], [-6.23, -2.196, -10.201], [-6.177, -11.466, -10.273], [-6.193, -5.219, -10.293], [-8.303, -10.408, -8.71], [-8.301, -6.194, -8.706], [-4.201, -10.458, -8.678], [-4.194, -6.15, -8.685], [-8.304, -2.067, -8.564], [-4.141, -2.083, -8.568], [-8.316, -8.302, -7.269], [-8.277, -4.149, -7.226], [-4.241, -8.3, -7.365], [-4.129, -4.161, -7.221], [-4.112, 0.004, -7.232], [0.033, 0.018, -7.221], [-10.444, -8.31, -5.98], [-2.048, -4.163, -5.9], [-6.25, -8.31, -5.921], [-6.209, -4.16, -5.891], [-10.352, -12.459, -5.903], [-6.204, -12.46, -5.892], [-10.389, -10.389, -4.298], [-2.078, -6.233, -4.298], [-6.233, -10.389, -4.298], [-6.233, -6.233, -4.298], [-6.233, -2.078, -4.298], [-2.078, -2.078, -4.298], [-8.311, -10.389, -2.695], [-8.311, -6.233, -2.695], [-4.156, -10.389, -2.695], [-4.156, -6.233, -2.695], [-4.156, -2.078, -2.695], [-8.311, -2.078, -2.695], [-8.311, -8.311, -1.348], [-8.311, -4.156, -1.348], [-4.156, -8.311, -1.348], [-4.156, -4.156, -1.348], [-4.156, 0.0, -1.348], [0.0, 0.0, -1.348], [-10.389, -8.311, 0.0], [-2.078, -4.156, 0.0], [-6.233, -8.311, 0.0], [-6.233, -4.156, 0.0], [-10.389, -12.467, 0.0], [-6.233, -12.467, 0.0], [-10.389, -10.389, 1.603], [-2.078, -6.233, 1.603], [-6.233, -10.389, 1.603], [-6.233, -6.233, 1.603], [-6.233, -2.078, 1.603], [-2.078, -2.078, 1.603], [-8.311, -10.389, 3.206], [-8.311, -6.233, 3.206], [-4.156, -10.389, 3.206], [-4.156, -6.233, 3.206], [-4.156, -2.078, 3.206], [-8.311, -2.078, 3.206], [-8.311, -8.311, 4.554], [-8.311, -4.156, 4.554], [-4.156, -8.311, 4.554], [-4.156, -4.156, 4.554], [-4.156, 0.0, 4.554], [0.0, 0.0, 4.554], [-10.39, -8.318, 5.903], [-2.075, -4.15, 5.913], [-6.234, -8.315, 5.903], [-6.237, -4.149, 5.914], [-10.392, -12.485, 5.914], [-6.231, -12.486, 5.913], [-6.244, -10.398, 7.485], [-2.088, -6.236, 7.487], [-10.389, -10.398, 7.488], [-6.233, -6.235, 7.49], [-2.056, -2.084, 7.529], [-6.261, -2.084, 7.53], [-4.156, -2.091, 9.116], [-8.313, -10.343, 9.102], [-4.162, -10.435, 9.096], [-8.316, -6.208, 9.097], [-4.158, -6.297, 9.106], [-8.313, -2.089, 9.226], [-8.31, -12.439, 10.39], [-4.156, -4.206, 10.402], [-8.316, -8.252, 10.454], [-4.165, -8.392, 10.455], [-4.151, -12.438, 10.522], [-8.31, -4.207, 10.526], [-10.398, -8.33, 11.806], [-6.243, -8.326, 11.813], [-10.299, -12.393, 11.891], [-6.153, -4.264, 11.898], [-6.32, -12.405, 11.897], [-2.161, -4.259, 11.907], [-2.74, -2.099, 13.446], [-5.597, -2.092, 13.452], [-6.798, -10.272, 13.522], [-9.799, -10.248, 13.522], [-2.66, -6.4, 13.522], [-5.656, -6.401, 13.532], [-8.302, -0.534, 13.746], [-8.304, -3.64, 13.776], [-5.57, -4.514, 15.863], [-9.732, -12.109, 15.872], [-5.488, -9.51, 15.881], [-9.639, -7.157, 15.877], [-1.391, -2.081, 15.95], [-2.768, -4.525, 15.941], [-6.925, -12.108, 15.954], [-6.983, -7.17, 15.958], [-11.134, -9.525, 15.962], [-4.166, -6.987, 15.964], [-8.323, -9.668, 15.976], [-4.175, -2.086, 15.99], [-6.948, -2.098, 16.041], [-4.165, -11.996, 16.216], [-8.317, -4.675, 16.236], [-5.573, -6.163, 18.11], [-2.727, -6.221, 18.114], [-9.715, -8.714, 18.168], [-8.336, -11.21, 18.168], [-4.192, -8.683, 18.178], [-5.555, -1.199, 18.176], [-4.183, -3.713, 18.172], [-6.933, -8.753, 18.179], [-2.777, -1.247, 18.184], [-5.574, -11.135, 18.196], [-1.404, -3.698, 18.215], [-11.052, -11.203, 18.211], [-8.349, -1.22, 18.229], [-6.923, -3.757, 18.238], [-8.341, -6.292, 18.243], [-11.113, -9.544, 20.397], [-6.932, -7.08, 20.395], [-2.799, -4.593, 20.378], [-6.95, -2.071, 20.399], [-6.949, -12.048, 20.39], [-4.175, -7.056, 20.369], [-8.333, -4.592, 20.41], [-4.174, -2.089, 20.383], [-4.176, -12.028, 20.404], [-8.332, -9.565, 20.391], [-9.723, -7.08, 20.397], [-5.557, -4.591, 20.384], [-1.403, -2.082, 20.396], [-9.714, -12.055, 20.39], [-5.554, -9.555, 20.404], [-8.35, -7.934, 22.6], [-4.19, -5.458, 22.582], [-8.35, -2.961, 22.581], [-4.191, -0.459, 22.571], [-4.194, -10.416, 22.607], [-2.795, -7.884, 22.606], [-6.947, -5.408, 22.595], [-2.792, -2.911, 22.578], [-6.948, -0.393, 22.583], [-6.948, -10.372, 22.606], [-5.549, -7.933, 22.62], [-9.707, -5.458, 22.607], [-5.545, -2.962, 22.582], [-1.393, -0.456, 22.596], [-9.709, -10.416, 22.604], [-11.091, -9.532, 24.826], [-6.956, -7.076, 24.831], [-2.789, -4.597, 24.791], [-6.946, -2.076, 24.755], [-6.941, -12.047, 24.789], [-9.713, -7.07, 24.842], [-5.567, -4.598, 24.78], [-1.412, -2.087, 24.773], [-9.717, -12.048, 24.776], [-5.56, -9.553, 24.835], [-4.173, -7.082, 24.815], [-8.338, -4.592, 24.778], [-4.177, -2.085, 24.75], [-4.181, -12.052, 24.774], [-8.336, -9.551, 24.813]]}, "structure_relaxed_in_r2scan": {"lattice_angstrom": [[-8.311, 0.0, 0.0], [-4.156, -12.467, 0.0], [4.858, 6.165, 41.993]], "species": ["Al", "Al", "Al", "Al", "Al", "Al", "Al", "Al", "Al", "Al", "Al", "Al", "Al", "Al", "Al", "Mo", "Mo", "Mo", "Mo", "Mo", "Al", "Al", "Al", "Al", "Al", "Al", "Al", "Al", "Al", "Al", "In", "In", "In", "In", "In", "In", "In", "As", "As", "As", "As", "As", "As", "Al", "Al", "Al", "Al", "Al", "Al", "As", "As", "As", "As", "As", "As", "In", "In", "In", "In", "In", "In", "As", "As", "As", "As", "As", "As", "Al", "Al", "Al", "Al", "Al", "Al", "As", "As", "As", "As", "As", "As", "In", "In", "In", "In", "In", "In", "As", "As", "As", "As", "As", "As", "Al", "Al", "Al", "Al", "Al", "Al", "As", "As", "As", "As", "As", "As", "In", "In", "In", "In", "In", "In", "As", "As", "As", "As", "As", "As", "Al", "Al", "Al", "Al", "Al", "Al", "As", "As", "As", "As", "As", "As", "In", "In", "In", "In", "In", "In", "In", "In", "Al", "Al", "Al", "Al", "Al", "Al", "Al", "Al", "Al", "Mo", "Mo", "Mo", "Al", "Mo", "Mo", "Al", "Al", "Al", "Al", "Al", "Al", "Al", "Al", "Al", "Al", "Al", "Al", "Al", "Al", "Al", "Al", "Al", "Al", "Al", "Al", "Al", "Al", "Al", "Al", "Al", "Mo", "Mo", "Mo", "Mo", "Mo", "Al", "Al", "Al", "Al", "Al", "Al", "Al", "Al", "Al", "Al", "Al", "Al", "Al", "Al", "Al", "Al", "Al", "Al", "Al", "Al", "Al", "Al", "Al", "Al", "Al", "Mo", "Mo", "Mo", "Mo", "Mo"], "cartesian_positions_angstrom": [[-3.515, -9.895, -15.015], [-3.512, -4.91, -15.005], [-9.046, -9.851, -14.995], [-10.416, -7.419, -15.006], [-9.039, -4.856, -14.988], [-10.41, -12.417, -14.983], [-6.254, -9.885, -14.968], [-4.872, -7.372, -14.976], [-7.692, -7.422, -14.964], [-6.255, -4.931, -14.951], [-7.665, -2.438, -14.904], [-7.683, -12.392, -14.907], [-4.889, -2.393, -14.893], [-2.098, -2.4, -14.898], [-4.866, -12.33, -14.892], [-10.439, -10.761, -12.971], [-2.12, -5.755, -12.966], [-6.289, -8.219, -12.849], [-6.281, -3.347, -12.753], [-2.122, -0.675, -12.724], [-7.728, -5.79, -12.805], [-7.717, -10.686, -12.776], [-4.799, -5.811, -12.73], [-3.512, -3.326, -12.679], [-3.491, -8.258, -12.728], [-4.822, -10.656, -12.701], [-7.648, -0.764, -12.666], [-9.096, -8.259, -12.635], [-9.043, -3.33, -12.583], [-4.9, -0.733, -12.573], [-10.454, -10.601, -10.333], [-2.124, -5.984, -10.328], [-6.997, -8.411, -10.29], [-2.1, -1.943, -10.238], [-6.261, -2.313, -10.217], [-6.158, -11.414, -10.278], [-6.187, -5.384, -10.294], [-8.311, -10.388, -8.679], [-8.31, -6.214, -8.67], [-4.207, -10.462, -8.642], [-4.191, -6.175, -8.643], [-8.326, -2.086, -8.574], [-4.165, -2.094, -8.581], [-8.326, -8.301, -7.245], [-8.293, -4.155, -7.226], [-4.237, -8.314, -7.339], [-4.135, -4.165, -7.219], [-4.114, -0.017, -7.238], [0.032, -0.007, -7.224], [-10.448, -8.312, -5.954], [-2.058, -4.161, -5.882], [-6.255, -8.311, -5.902], [-6.22, -4.157, -5.882], [-10.352, -12.462, -5.894], [-6.208, -12.466, -5.884], [-10.389, -10.389, -4.298], [-2.078, -6.233, -4.298], [-6.233, -10.389, -4.298], [-6.233, -6.233, -4.298], [-6.233, -2.078, -4.298], [-2.078, -2.078, -4.298], [-8.311, -10.389, -2.695], [-8.311, -6.233, -2.695], [-4.156, -10.389, -2.695], [-4.156, -6.233, -2.695], [-4.156, -2.078, -2.695], [-8.311, -2.078, -2.695], [-8.311, -8.311, -1.348], [-8.311, -4.156, -1.348], [-4.156, -8.311, -1.348], [-4.156, -4.156, -1.348], [-4.156, 0.0, -1.348], [0.0, 0.0, -1.348], [-10.389, -8.311, 0.0], [-2.078, -4.156, 0.0], [-6.233, -8.311, 0.0], [-6.233, -4.156, 0.0], [-10.389, -12.467, 0.0], [-6.233, -12.467, 0.0], [-10.389, -10.389, 1.603], [-2.078, -6.233, 1.603], [-6.233, -10.389, 1.603], [-6.233, -6.233, 1.603], [-6.233, -2.078, 1.603], [-2.078, -2.078, 1.603], [-8.311, -10.389, 3.206], [-8.311, -6.233, 3.206], [-4.156, -10.389, 3.206], [-4.156, -6.233, 3.206], [-4.156, -2.078, 3.206], [-8.311, -2.078, 3.206], [-8.311, -8.311, 4.554], [-8.311, -4.156, 4.554], [-4.156, -8.311, 4.554], [-4.156, -4.156, 4.554], [-4.156, 0.0, 4.554], [0.0, 0.0, 4.554], [-10.388, -8.318, 5.892], [-2.072, -4.148, 5.907], [-6.233, -8.31, 5.892], [-6.238, -4.147, 5.908], [-10.393, -12.481, 5.909], [-6.228, -12.481, 5.907], [-6.233, -10.39, 7.483], [-2.077, -6.24, 7.484], [-10.385, -10.393, 7.492], [-6.23, -6.235, 7.491], [-2.045, -2.081, 7.53], [-6.259, -2.081, 7.532], [-4.15, -2.086, 9.089], [-8.304, -10.345, 9.074], [-4.158, -10.418, 9.085], [-8.312, -6.213, 9.085], [-4.15, -6.292, 9.073], [-8.308, -2.082, 9.213], [-8.304, -12.438, 10.373], [-4.147, -4.203, 10.375], [-8.311, -8.265, 10.45], [-4.158, -8.37, 10.453], [-4.144, -12.426, 10.518], [-8.302, -4.206, 10.52], [-10.389, -8.313, 11.789], [-6.237, -8.324, 11.795], [-10.287, -12.361, 11.842], [-6.132, -4.276, 11.842], [-6.316, -12.389, 11.86], [-2.161, -4.251, 11.862], [-2.737, -2.086, 13.448], [-5.598, -2.088, 13.437], [-6.777, -10.28, 13.513], [-9.804, -10.241, 13.509], [-2.618, -6.365, 13.515], [-5.655, -6.389, 13.513], [-8.283, -0.597, 13.767], [-8.287, -3.599, 13.786], [-5.583, -4.513, 15.884], [-9.75, -12.115, 15.892], [-5.501, -9.547, 15.915], [-9.653, -7.135, 15.912], [-1.41, -2.082, 15.943], [-2.762, -4.522, 15.972], [-6.907, -12.09, 15.988], [-6.976, -7.131, 15.997], [-11.122, -9.556, 16.001], [-4.175, -6.993, 15.958], [-8.334, -9.669, 15.97], [-4.192, -2.08, 16.022], [-6.935, -2.094, 16.039], [-4.164, -12.014, 16.222], [-8.332, -4.667, 16.239], [-5.582, -6.159, 18.124], [-2.744, -6.214, 18.124], [-9.707, -8.713, 18.186], [-8.346, -11.205, 18.177], [-4.19, -8.658, 18.194], [-5.577, -1.194, 18.185], [-4.197, -3.7, 18.193], [-6.943, -8.753, 18.187], [-2.785, -1.242, 18.187], [-5.571, -11.14, 18.208], [-1.408, -3.689, 18.219], [-11.074, -11.201, 18.222], [-8.354, -1.214, 18.249], [-6.944, -3.742, 18.238], [-8.345, -6.252, 18.265], [-11.126, -9.549, 20.412], [-6.944, -7.088, 20.404], [-2.816, -4.592, 20.395], [-6.965, -2.081, 20.407], [-6.966, -12.059, 20.401], [-4.19, -7.054, 20.39], [-8.35, -4.582, 20.43], [-4.191, -2.082, 20.408], [-4.193, -12.036, 20.423], [-8.341, -9.567, 20.412], [-9.738, -7.075, 20.408], [-5.58, -4.588, 20.4], [-1.429, -2.084, 20.418], [-9.733, -12.054, 20.405], [-5.57, -9.561, 20.413], [-8.355, -7.941, 22.613], [-4.199, -5.452, 22.603], [-8.356, -2.96, 22.609], [-4.196, -0.459, 22.598], [-4.199, -10.421, 22.621], [-2.803, -7.894, 22.622], [-6.959, -5.415, 22.618], [-2.803, -2.926, 22.611], [-6.958, -0.411, 22.611], [-6.954, -10.394, 22.625], [-5.56, -7.94, 22.63], [-9.718, -5.454, 22.63], [-5.562, -2.961, 22.611], [-1.409, -0.458, 22.626], [-9.716, -10.423, 22.622], [-11.095, -9.539, 24.838], [-6.957, -7.081, 24.847], [-2.786, -4.592, 24.828], [-6.948, -2.08, 24.8], [-6.94, -12.061, 24.827], [-9.719, -7.071, 24.852], [-5.567, -4.597, 24.806], [-1.416, -2.093, 24.814], [-9.72, -12.056, 24.803], [-5.565, -9.563, 24.843], [-4.173, -7.078, 24.837], [-8.338, -4.588, 24.823], [-4.176, -2.086, 24.803], [-4.179, -12.05, 24.815], [-8.335, -9.556, 24.84]]}}], "notes_on_the_results": {"notes": ["along (001) this ordered alloy is a stack of pure planes, and the search tried only three of each face's four endings, so which parent compound's layer meets the contact, and a surplus of up to a plane, may come from that limit or from only a slight preference"]}, "run_times": ["structure search with the learned potential PET-MAD, 4 runs (145 to 210 atoms): 739 to 1,587 s each on 16 vCPUs (AMD EPYC, Intel Xeon).", "r²SCAN relaxation in our DFT code (210 atoms): 375 s on 16 vCPUs (AMD EPYC).", "r²SCAN single point in our DFT code (210 atoms): 575 s on 60 vCPUs (Intel Xeon)."]}